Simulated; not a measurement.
{"formula": "CaGeF", "space_group": "R-3m", "property": "orbital make-up of the electronic states", "method": {"name": "r²SCAN, with Löwdin's projections of the states", "program": "our DFT code", "known_error": "In our tests on 61 crystals, our DFT code and VASP agreed within 0.05 eV on a centre and 1 point on a share nine times in ten, but another choice of orbitals often changes a share by 10 to 60% of itself, and typically moves a centre by 0.1 eV, or by 0.3 for an early metal's d and 0.7 for a metal's p."}, "notes": ["Our DFT code projects the states on free atoms' orbitals, made orthogonal by Löwdin's method, and our own script averages over energy, so counts and shares are approximate.", "A shell's centre is the mean energy of the middle 80% of its filled states, over all its element's atoms, and its marks are the means around their 10% and 90% points. Its count includes its share of the bonds, so a formally empty shell has one too.", "What a shell has below the lowest energy that is counted, as in the 2s bands of N, O and F, is left out, so its count can be short.", "Energies are from the valence-band top, and states are counted down to −12 eV, or −17 for Ge 4s. A shell may have gaps between its marks, so its centre is a mean and needn't be a level. Weight in a distant band can pull a mark far out, and the centre too.", "The shares of the highest filled and the lowest empty state are means over any states that are degenerate with them. Those within 0.3 eV can differ, since a flatter band nearby can outweigh that state.", "The rest of the states lies in shells that aren't named, such as most elements' outer s, or in no orbital, as between the atoms. Most metals' empty p shells aren't projected on, so their neighbours' counts and shares take in part of that weight.", "The empty d shell of Ca is projected on for the shares, and not for the counts.", "The d shell of Ca is wide enough to take in part of the neighbours' states, so its weight in the filled states can be too high.", "The remaining notes are on the crystal's structure and ground state.", "The gap in r²SCAN is typically 20 to 30% too narrow, by our tests."], "values": {"filled_shells": {"Ge 4s": {"electrons_per_atom": 1.5, "centre_eV": -8.35, "lower_mark_eV": -11.2, "upper_mark_eV": -4.0}, "Ge 4p": {"electrons_per_atom": 3.1, "centre_eV": -2.72, "lower_mark_eV": -7.8, "upper_mark_eV": -0.6}, "F 2p": {"electrons_per_atom": 5.8, "centre_eV": -6.95, "lower_mark_eV": -7.5, "upper_mark_eV": -6.4}}, "shares_within_0.3_eV_of_the_valence_band_top_percent": {"Ge 4p": 61, "Ca 3d": 16, "F 2p": 3, "Ge 4s": 1, "the rest": 19}, "shares_within_0.3_eV_of_the_conduction_band_bottom_percent": {"Ge 4p": 43, "Ge 4s": 21, "Ca 3d": 15, "F 2p": 1, "the rest": 19}, "shares_of_the_highest_filled_state_percent": {"Ge 4p": 53, "Ca 3d": 18, "F 2p": 5, "the rest": 25}, "shares_of_the_lowest_empty_state_percent": {"Ge 4p": 40, "Ca 3d": 23, "Ge 4s": 21, "the rest": 16}}, "structure": {"cell": {"a": 3.923, "c": 24.754}, "sites": [["Ca", "6c", 0, 0, 0.1038], ["Ge", "6c", 0, 0, 0.3546], ["F", "6c", 0, 0, 0.1978]], "relaxed_in": "r²SCAN", "starting_structure": "a calculated one from the Alexandria database"}, "ground_state": {"method": "r²SCAN", "program": "our DFT code", "energy_above_hull_meV_per_atom": 55, "magnetic_order": "none"}, "run_times": {"this_property": ["Our DFT code, r²SCAN single point with density of states, 2 runs (6 atoms, 8×8×8 k-mesh, 17×17×17 k-mesh for the density of states): 12 to 15 s each on 16 vCPUs (AMD EPYC).", "Of these, the runs added for the analysis of the shells (methods run: r²SCAN) used 3.2 vCPU-minutes.", "Of these, the runs added for the analysis of the band edges (methods run: r²SCAN) used 4.0 vCPU-minutes.", "A calculation may also rest on runs that weren't added for it."]}}